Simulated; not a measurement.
{"formula": "NaClO4", "space_group": "Pnma", "property": "refractive index and optical absorption", "method": {"name": "r²SCAN by independent particles, moved to HSE06's gap, without excitons, local fields, phonons or spin–orbit coupling", "program": "dft", "known_error": "In our tests on 54 crystals with direct gaps over 1.2 eV, it missed the refractive index measured below the gap by 3% on average, while Abbe numbers were about a quarter too high, and absorption near the edge was often only half the measured."}, "notes": ["The onsets share the error of HSE06's gap. In our tests on 19 crystals other than halides to which it gave over 6 eV, HSE06 missed the measured gap, mostly an edge of absorption, by 0.65 eV on average, and was usually too narrow.", "The remaining notes are on the crystal's structure and ground state.", "A real form can lie above another if it is made at high pressure or temperature. DFT can also misrank two forms, as r²SCAN puts rutile above anatase, and hcp Co above bcc.", "The gap in r²SCAN is typically 20 to 30% too narrow, by our tests."], "caution": "The crystal's structure or ground state is in some doubt; see the notes after the results.", "values": {"refractive_index_at_long_wavelengths": 1.57, "electronic_permittivity": 2.46, "refractive_index_at_589_nm": 1.58, "refractive_index_at_589_nm_by_polarisation": {"along a": 1.58, "along b": 1.58, "along c": 1.57}, "birefringence_at_long_wavelengths": 0.008, "birefringence_at_589_nm": 0.009, "abbe_number": 77, "onset_of_direct_absorption_at_1_per_μm_eV": 8.74, "onset_above_band_gap_eV": 1.05, "onset_of_direct_absorption_at_10_per_μm_eV": 9.11, "direct_absorption_at_589_nm_per_μm": 0, "efficiency_of_an_ideal_solar_cell_0.5_μm_thick_by_direct_absorption_percent": 0.0}, "measured": ["Measured on NaClO4 (orthorhombic, Cmcm): refractive index 1.4617 (at 589 nm).", "Measured on NaClO4 (orthorhombic, Cmcm): refractive index 1.4617 (single listed value).", "Measured on NaClO4 (Cmcm): refractive index 1.4617 (at 589 nm, anisotropic crystal).", "Measured on NaClO4 (phase not stated): refractive index 1.4617 (at 589 nm, orthorhombic, single index listed).", "Measured on NaClO4 (Cmcm): refractive index 1.46 (at 589 nm).", "Measured on NaClO4 (Cmcm): size of the birefringence 0.012."], "structure": {"cell": {"a": 7.759, "b": 5.467, "c": 7.193}, "sites": [["Na", "4c", 0.2064, 0.25, 0.2074], ["Cl", "4c", 0.0448, 0.25, 0.6765], ["O", "4c", 0.1945, 0.25, 0.5567], ["O", "4c", 0.3888, 0.25, 0.9319], ["O", "8d", 0.0486, 0.0329, 0.7931]], "relaxed_in": "r²SCAN", "starting_structure": "a calculated one from the Materials Project"}, "ground_state": {"method": "r²SCAN", "program": "dft", "energy_above_hull_meV_per_atom": 83, "magnetic_order": "none"}, "notes_on_the_results": {"notes": ["Every transition is moved up by 1.25 eV, which makes the least direct gap 7.69 eV, as in HSE06. That is also its band gap.", "The transition across r²SCAN's least direct gap, at Γ, is forbidden or nearly so: its Kane energy 2|p|²/m is under 0.01 eV. The first transition at that point whose mean Kane energy is 1 eV or more lies 1.48 eV higher.", "Direct absorption that is under 1 per μm, but can still matter in a thick piece, begins at the least direct gap of 7.69 eV.", "The polarisations' onsets lie close together: their spread, from where one reaches 1 per μm to where all do, is 0.07 eV.", "Up to 15 eV, the mean ε₂, smoothed by 0.1 eV, has peaks of 5.2 at 10.3 eV and 4.9 at 13.1 eV.", "The remaining notes are on the crystal's structure and ground state.", "Another structure of this formula, a measured one (COD 8103733) in space group Cmcm, lies 17 meV per atom below the crystal."]}, "run_times": {"this_property": ["HSE06 single point (24 atoms, 16 k-points): 15 s on 16 vCPUs (AMD EPYC).", "r²SCAN single point with independent-particle optics (24 atoms, 54 k-points, 153 bands, k·p interpolation between the k-points): 72 s on 4 vCPUs (AMD EPYC).", "r²SCAN single point with independent-particle optics (24 atoms, 54 k-points, 1 k-point for the optics, 48 empty bands): 19 s on 4 vCPUs (AMD EPYC).", "Together these used 10 vCPU-minutes."]}}